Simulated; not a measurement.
{"material": "amorphous SiO₂/largely crystalline HfO₂ with an oxide layer of 75% Zr and 25% P", "family": "dipole layers between amorphous silica and largely crystalline hafnia", "design": {"dopant": "P", "codopant": "Zr", "share": 75}, "added_cations_1e14_per_cm2": {"P": 1.81, "Zr": 5.44}, "method": "Learned potentials made this structure. NEP89 quenched the two films, and PET-MAD relaxed them, and then, with every mass set to 25 u, melted the middle of the stack at 5000 K, held it at 3200 K for 4.5 ps, cooled it to 1400 K in 9 ps and then to 100 K, and relaxed it. r²SCAN in our DFT code at 500 eV (PAW, Γ point, dipole correction) then relaxed it for up to 12 steps, towards 0.12 eV/Å. Atoms tagged 0 stayed where the potentials put them, and those tagged 2 moved as one body. The undoped stacks' and crystalline oxides' values were calculated beforehand in our DFT code, with the same PAW files. A threshold shift is the vacuum step of a blank, which is the same stack with a layer of HfO₂, less this stack's. In trials with P alone, no chain of bonds joined the silica to the hafnia in 3 of 16 cells. The shift of such a cell is that of two separate faces with the oxide between them, and not of a bonded gate stack.", "check_against_measurements": {"summary": "This method missed its check against measured shifts twice. At first, against the stack with no layer, only three of La, Al, Y, Mg and Sc had the right sign, where four were asked. The blank was brought in after that, and Ti, Ta, Sr and three lanthanides were tried, the last with Y standing in for them in the melt. Differences between layers were then 0.32 V off (root mean square), where 0.25 was allowed and predicting no change gives 0.44. Against the blank, ten of the 11 shifts were too negative, and two of the three measured as positive weren't reproduced. The most negative shift was about twice the largest reported for it, and for the four new elements with negative measured shifts, differences were no better than predicting none. So the check supports a large change's direction, and not its size. Most measured doses are unknown, and two values are inferred from abstracts. The other elements, and the gap, thickness and energy, are unchecked.", "properties": {"threshold shift": {"bar": "missed, with differences between layers 0.32 V off, where 0.25 was allowed and predicting no change gives 0.44, and two of three measured positive shifts not reproduced", "least_change_taken_as_resolved": "0.75 V"}}}, "limits": "There is no silicon channel, gate metal or fixed charge, and the layer was put at the interface by hand. The potentials have no explicit long-range electrostatics. PET-MAD's energies favour large dipoles more than r²SCAN's do, so it probably exaggerates differences between layers. The slab's free faces can set its gap. The melt's height is fixed by an assumed volume for each oxide, which the added thickness mostly repeats.", "zero_of_the_shifts": "The blank only adds HfO₂ to HfO₂, which should shift nothing, yet its vacuum step lies 0.26 ± 0.05 V from that of the stack with no layer, for an unknown cause. So the zero of these shifts is unsure by about that much, and those from the blank were mostly more negative than the measured ones. This layer's mean shift is negative from the blank and positive from the stack with no layer, so the calculation doesn't show which way it moves a threshold.", "cells": 125, "threshold_shift_V": {"mean": -0.114, "standard_error": 0.075}, "added_thickness_angstrom": {"mean": 2.965, "standard_error": 0.022}, "slab_gap_r2SCAN_plus_HSE06_opening_eV": {"mean": 5.019, "standard_error": 0.067}, "energy_per_cation_from_crystalline_oxide_eV": {"mean": 0.038, "standard_error": 0.036}, "single_cells_shifts_V": [0.96, -0.46, -1.66, -0.34, -0.46, -0.65, -0.76, 0.26, -0.04, 0.24, 0.31, 0.38, 0.05, 0.29, 0.44, 0.2, -1.81, 0.37, 0.27, -1.18, -2.09, 0.81, 0.74, -0.26, -0.22, -0.03, -0.99, -0.11, 0.61, -0.44, -0.09, -0.75, 1.31, 1.44, 0.02, -0.44, -0.92, -0.21, -1.33, 0.29, -0.2, 0.19, 0.38, 0.8, -0.4, -0.48, 1.86, 0.04, -0.05, 0.13, -2.3, 0.28, -0.11, 0.55, 0.27, -1.03, -0.49, 1.43, -0.5, 0.98, -1.34, -0.64, 0.63, 0.2, -0.89, -0.58, -0.64, -0.18, 0.57, -0.72, 0.93, -2.05, 0.41, -0.03, -0.06, -0.2, 0.59, -1.55, 0.46, 0.13, 0.56, -0.57, -1.0, 0.57, -0.67, 0.58, 0.43, -0.21, -0.3, 0.45, 0.09, -0.53, 0.52, 1.26, -1.06, 0.47, 0.36, -0.27, -1.72, -0.11, 0.53, 0.43, 0.01, 0.66, -1.33, 0.45, -1.44, -0.14, -0.38, -0.04, -1.37, -0.1, -0.83, -1.2, 0.22, -2.45, 0.64, 0.14, -0.84, 0.91, 2.22, 0.44, -0.25, 1.17, -0.62], "report": "Means over 125 cells, each ± its standard error. Learned potentials melted, quenched and relaxed them, and r²SCAN relaxed their middles further.\nLeft out: 2 because an atom of the melt reached an outer face; 1 because the gap was under 0.2 eV.\nThreshold shift from the blank: −0.11 ± 0.07 V. Single cells scatter by 0.83 V, with quartiles of −0.58, −0.04 and +0.44 V.\nThat is a dipole of −0.04 ± 0.03 D for each added cation, counted positive where the hafnia's side is positive.\nFrom the stack with no layer, the shift would be +0.14 ± 0.08 V. The check against measurements didn't settle which zero is better. The two zeros give opposite signs here.\nFormal ionic charges on the same atoms, with no electronic screening, would give −0.09 ± 0.34 V from the blank.\nIn 3 of the cells, HSE06 at fixed atoms moves the shift by −0.01 ± 0.03 V. That isn't included.\nNo measured shift was compared for P.\nNo measured shift was compared for Zr.\nP: effective coordination number 4.0, with P–O bonds of 1.54 Å. Of its oxygens, 17% also bind Si and 41% Hf. Its depths have a standard deviation of 1.4 Å.\nZr: effective coordination number 4.9, with Zr–O bonds of 2.06 Å. Of its oxygens, 30% also bind Si and 52% Hf. Its depths have a standard deviation of 1.8 Å.\nAgainst the stack with no layer, Si–O–Si bridges change by −0.9 ± 0.2 a cell, and oxygens on just one Si by +1.8 ± 0.3. Against the blank, whose HfO₂ itself opens about two bridges, they change by +1.2 ± 0.2 and −2.3 ± 0.3.\nThickness added to the stack with no layer: +2.97 ± 0.02 Å. The melt was held 2.94 Å taller, by an assumed 40.5 Å³ for each added cation with its oxygen, so this thickness mostly repeats an input.\nGap of the whole slab: 5.02 ± 0.07 eV, against 5.10 in the blank. It is r²SCAN's mean of 3.92 eV, plus the 1.10 eV that HSE06 adds in 3 of the cells.\nIn r²SCAN the highest filled state lies 95% on O, with 35% in the two unmelted outer layers. In r²SCAN the lowest empty state lies 39% on O, 33% on Hf, 27% on Zr, with 41% in the two unmelted outer layers. A state's shares are as our DFT code divides it among the atoms, and another division would give other shares.\nEnergy to take in a cation from P₂O₅ (space group 62, relaxed in r²SCAN in VASP) and ZrO₂ (space group 14, relaxed in r²SCAN in VASP): +0.04 ± 0.04 eV. It includes what the fast quench leaves in the glass.\nIn trials with P alone, no chain of bonds joined the silica to the hafnia in 3 of 16 cells. The shift of such a cell is that of two separate faces with the oxide between them, and not of a bonded gate stack.\nr²SCAN's root mean square force on the melted atoms was 0.19 eV/Å before it relaxed them. The largest force left in a cell has a median of 0.10 eV/Å, and is at most 2.31.", "run_times": ["melt and quench of 2 cells with the learned potential PET-MAD, 64 runs (169 atoms): 2,249 to 5,240 s each on 4 vCPUs (AMD EPYC, Intel Xeon).", "r²SCAN relaxation in our DFT code, 126 runs (169 atoms): 118 to 813 s each on 16 vCPUs (AMD EPYC, Intel Xeon).", "HSE06 single point in our DFT code, 3 runs (169 atoms): 500 to 731 s each on 16 vCPUs (AMD EPYC)."]}